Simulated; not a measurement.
{"series": "Knocking atoms off a rearranged form of bare monoclinic HfO₂(001), then modified (O replaced by 2 Br: 3 in the cell, or 2.8 per nm²), along the normal", "what_changes": "the kicked atoms", "about": "These values are gathered from the members' own records, and the series may have further members that aren't given here. A pair of members is compared in the methods that have both. The methods disagree on it if two put it in opposite orders, each by more than any stated margin, and it's otherwise too close to tell if one is within that margin. Signs are counted likewise. A percentage is null where the mean size is within the margin. Agreement between methods doesn't show that they're right.", "quantities": [{"quantity": "the least kick that takes it off, in eV", "methods_and_checks": ["Molecular dynamics in r²SCAN in VASP, on few k-points, with each threshold found to within 3%. Where surfaces are compared, each has one site, chosen for its few bonds to the host, and beside a foreign atom if any is. It needn't be the easiest site. A group's atoms all get the same velocity, and the threshold for a recoil of just one of them could be quite different. A sample was searched again in other functionals. Three thresholds in r²SCAN were checked against electron-beam damage. A threshold's largest part is the energy to free an atom, which was checked by 24 elements' cohesive energies, without zero-point or spin–orbit terms. In r²SCAN those are a mean of 0.36 eV (6%) off, and the differences between elements 0.51 eV (25%), of which 94% have the right sign. The three thresholds meet the marks that were set beforehand, and those differences miss theirs, of 20%. Neither check has a surface of this sort, so it's unchecked."], "members": [{"member": "Br from atom 96, with 1 bond to Hf", "note": "Its own record lists doubts.", "r²SCAN": 5.58}, {"member": "HfBr from atom 82, with 7 bonds to Br, Hf and O", "note": "HfBrO₂ leaves. It probably has to squeeze past another atom. Its own record lists doubts.", "r²SCAN": 25.1}, {"member": "HfBr from atom 87, with 4 bonds to Br and O", "note": "HfBr₂O leaves. After a weaker kick it comes back while moving fast sideways, and might then bounce off. Its own record lists doubts.", "r²SCAN": 14.4}, {"member": "HfBr₂ from atom 87, with 5 bonds to Hf and O", "note": "HfBr₂O leaves. Its own record lists doubts.", "r²SCAN": 11.5}]}, {"quantity": "the frozen removal energy, in eV", "methods_and_checks": ["In VASP, on few k-points. The energy to take the kicked atoms far away with every atom frozen, theirs and the slab's, as single points on the r²SCAN structure. The slab and the free atoms are each neutral, and each the lowest that a few starting spins led to. The other methods start from r²SCAN's electronic states, and only rVV10 has long-range dispersion. Nothing relaxes, so it's more than a desorption energy. It can't be measured."], "members": [{"member": "Br from atom 96, with 1 bond to Hf", "note": "Its own record lists doubts.", "r²SCAN": 5.02, "r²SCAN+rVV10": 5.13, "PBEsol": 5.12, "RPBE": 4.61, "HSE06": 4.9}, {"member": "HfBr from atom 82, with 7 bonds to Br, Hf and O", "note": "Its own record lists doubts.", "r²SCAN": 20.47, "r²SCAN+rVV10": 21.01, "PBEsol": 20.34, "RPBE": 17.81, "HSE06": 20.33}, {"member": "HfBr from atom 87, with 4 bonds to Br and O", "note": "Its own record lists doubts.", "r²SCAN": 17.76, "r²SCAN+rVV10": 18.14, "PBEsol": 17.64, "RPBE": 15.75, "HSE06": 17.74}, {"member": "HfBr₂ from atom 87, with 5 bonds to Hf and O", "note": "Its own record lists doubts.", "r²SCAN": 14.81, "r²SCAN+rVV10": 15.4, "PBEsol": 14.83, "RPBE": 12.54, "HSE06": 14.61}], "agreement": {"margin": 0.1, "all methods": {"on_each_member's_sign": {"agree": 4, "disagree": 0}, "on_each_pair's_order": {"agree": 6, "disagree": 0}}, "r²SCAN+rVV10 against r²SCAN": {"on_each_member's_sign": {"agree": 4, "disagree": 0}, "on_each_pair's_order": {"agree": 6, "disagree": 0}, "mean_difference": 0.405, "mean_absolute_difference_as_percent_of_the_mean_size": 2.8, "mean_absolute_difference_in_changes_between_members_as_percent_of_their_mean_size": 3.2}, "PBEsol against r²SCAN": {"on_each_member's_sign": {"agree": 4, "disagree": 0}, "on_each_pair's_order": {"agree": 6, "disagree": 0}, "mean_difference": -0.0325, "mean_absolute_difference_as_percent_of_the_mean_size": 0.6, "mean_absolute_difference_in_changes_between_members_as_percent_of_their_mean_size": 1.7}, "RPBE against r²SCAN": {"on_each_member's_sign": {"agree": 4, "disagree": 0}, "on_each_pair's_order": {"agree": 6, "disagree": 0}, "mean_difference": -1.84, "mean_absolute_difference_as_percent_of_the_mean_size": 12.7, "mean_absolute_difference_in_changes_between_members_as_percent_of_their_mean_size": 14.2}, "HSE06 against r²SCAN": {"on_each_member's_sign": {"agree": 4, "disagree": 0}, "on_each_pair's_order": {"agree": 6, "disagree": 0}, "mean_difference": -0.12, "mean_absolute_difference_as_percent_of_the_mean_size": 0.8, "mean_absolute_difference_in_changes_between_members_as_percent_of_their_mean_size": 1.1}}}]}